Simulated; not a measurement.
{"material": "amorphous Si₀.₈Ti₀.₂O₁.₇₁N₀.₁₉ on GaSb", "family": "amorphous insulators on silicon, germanium and other cubic channels", "design": {"channel": "GaSb", "host": "Si", "guest": "Ti", "share": 0.2, "nitrogen": 0.1}, "what": "one cell of amorphous Si₀.₈Ti₀.₂O₁.₇₁N₀.₁₉", "formula": "Ti8N8O68Si32", "method": "Quenched from the melt with the learned potential PET-MAD, which also gave the vibrations, and relaxed with its cell in r²SCAN (our DFT code). The gap with vibrations is from one snapshot, so its difference from the gap at rest is noisy. A gap is at Γ. It passes over one filled level for every 20 anions, and up to as many empty ones that are spread over fewer than ten atoms. The optical permittivity is from r²SCAN in VASP.", "check_against_measurements": {"summary": "This method failed its check, against internal photoemission from one group on 12 channels and photoemission from seven groups on silicon. Between channels, a change in the insulator's conduction edge over the channel's valence edge was 0.68 eV off (root mean square), where 0.5 was allowed and predicting no change gives 0.70. A change of insulator was 0.69 eV off for electrons, against 0.64, and 0.87 for holes, against 0.92. Without silica, both were about twice as far off as predicting no change. Against internal photoemission, the conduction edges of insulators other than silica lay 0.5 eV too low on silicon, on average, and 0.5 eV too high on germanium. Barriers for holes were 0.7 eV too high on average, and Al₂O₃'s and HfO₂'s on silicon 0.9 to 2.3 eV too high. Nine of the alloy channels weren't compared, SiGe among them. The channel's gap, which the barrier for electrons subtracts, is unchecked, as are the density, the permittivity and the bonds.", "properties": {}}, "caveats": ["By our own rule, a cell is partly crystallised if its cations' strongest Bragg peak is over half a perfect crystal's. Glassy ones have 0.15 to 0.4 of it, and some lie between.", "The hybrid's gaps of these glasses can miss those of real films by about 2 eV either way. Silica's is 9.9 eV against a measured 8.9 (Afanas'ev and Stesmans, 2000)."], "quench_ps": 13.8, "partly_crystallised": false, "density_g_cm3": 2.579, "optical_permittivity_zz": 2.706, "gap_ev": {"r2scan": 3.815, "hse06": 5.058, "dielectric_dependent_pbe0": 7.032, "dielectric_dependent_pbe0_with_vibrations": 6.959}, "cations": {"Si": {"anions_around": 4.0, "median_bond_angstrom": 1.626}, "Ti": {"anions_around": 5.25, "median_bond_angstrom": 1.903}}, "largest_force_left_ev_angstrom": 0.035, "structure_from_learned_potential": {"lattice_angstrom": [[11.717, 0.0, 0.0], [0.0, 11.717, 0.0], [0.0, 0.0, 11.717]], "sites_fractional": [["O", 0.9576, 0.92, 0.7974], ["Si", 0.2488, 0.7673, 0.358], ["N", 0.5414, 0.1326, 0.8812], ["O", 0.6796, 0.252, 0.5726], ["Si", 0.9351, 0.4811, 0.6488], ["O", 0.1256, 0.8738, 0.0136], ["Ti", 0.7747, 0.1551, 0.1986], ["O", 0.8385, 0.7233, 0.7001], ["Si", 0.0678, 0.8733, 0.7283], ["O", 0.5658, 0.5561, 0.0044], ["O", 0.0826, 0.1587, 0.5413], ["Si", 0.9626, 0.3444, 0.0743], ["O", 0.3293, 0.7076, 0.4517], ["Ti", 0.3004, 0.0128, 0.2983], ["O", 0.2434, 0.0165, 0.1509], ["O", 0.7435, 0.8097, 0.1721], ["Si", 0.4054, 0.7689, 0.5513], ["Si", 0.7729, 0.286, 0.6655], ["N", 0.7367, 0.2653, 0.8063], ["Ti", 0.1205, 0.5214, 0.0813], ["O", 0.1227, 0.7105, 0.3482], ["O", 0.1003, 0.2805, 0.3575], ["O", 0.6083, 0.9071, 0.993], ["O", 0.6965, 0.0313, 0.1454], ["O", 0.4378, 0.5807, 0.236], ["Ti", 0.7457, 0.7609, 0.3276], ["O", 0.3143, 0.816, 0.6456], ["O", 0.8299, 0.4501, 0.3201], ["Si", 0.9111, 0.7274, 0.5783], ["O", 0.9802, 0.8623, 0.2604], ["O", 0.0193, 0.8173, 0.6087], ["Si", 0.6909, 0.4784, 0.3066], ["O", 0.4535, 0.2822, 0.4815], ["O", 0.454, 0.2385, 0.6981], ["O", 0.9238, 0.3234, 0.9428], ["O", 0.0657, 0.4818, 0.2743], ["O", 0.6203, 0.4036, 0.3937], ["Si", 0.5426, 0.9548, 0.4089], ["Ti", 0.2016, 0.6209, 0.7956], ["N", 0.3618, 0.6147, 0.8116], ["O", 0.4508, 0.3878, 0.1323], ["Si", 0.4095, 0.7231, 0.8997], ["Si", 0.8616, 0.6486, 0.8153], ["O", 0.2661, 0.134, 0.3912], ["Si", 0.929, 0.5113, 0.2515], ["Si", 0.1309, 0.157, 0.4129], ["Ti", 0.5807, 0.9738, 0.8558], ["O", 0.9525, 0.5918, 0.5641], ["O", 0.6835, 0.6186, 0.3251], ["O", 0.3384, 0.8362, 0.8676], ["O", 0.4223, 0.4542, 0.633], ["Si", 0.6109, 0.6053, 0.8832], ["O", 0.5816, 0.348, 0.9684], ["O", 0.8128, 0.4177, 0.6391], ["Si", 0.6347, 0.2372, 0.9103], ["Si", 0.1705, 0.4222, 0.5934], ["O", 0.7285, 0.9757, 0.8033], ["O", 0.5713, 0.532, 0.7731], ["O", 0.1909, 0.5311, 0.6747], ["O", 0.8408, 0.765, 0.4663], ["Si", 0.0254, 0.7339, 0.2532], ["Si", 0.4558, 0.5657, 0.7042], ["O", 0.1402, 0.0861, 0.9526], ["Si", 0.4298, 0.1338, 0.7847], ["Si", 0.3542, 0.6607, 0.1536], ["N", 0.2684, 0.544, 0.1268], ["N", 0.0371, 0.3762, 0.6274], ["O", 0.1173, 0.7605, 0.799], ["O", 0.7378, 0.2004, 0.0039], ["O", 0.6643, 0.4473, 0.1713], ["O", 0.7458, 0.6133, 0.8793], ["O", 0.2388, 0.9006, 0.3849], ["O", 0.5462, 0.7299, 0.8698], ["Si", 0.3627, 0.4632, 0.2045], ["Si", 0.1733, 0.1, 0.8198], ["N", 0.4399, 0.992, 0.7495], ["O", 0.3964, 0.7146, 0.0363], ["O", 0.2601, 0.3172, 0.6048], ["O", 0.0213, 0.0361, 0.1297], ["O", 0.8305, 0.9206, 0.9937], ["Si", 0.8377, 0.224, 0.9048], ["O", 0.901, 0.2571, 0.1574], ["Si", 0.8526, 0.9759, 0.8686], ["Si", 0.4007, 0.3209, 0.6008], ["O", 0.4488, 0.9761, 0.3056], ["Si", 0.1371, 0.0035, 0.0618], ["N", 0.1377, 0.5915, 0.9377], ["Si", 0.5685, 0.4353, 0.0735], ["O", 0.1005, 0.3647, 0.0704], ["O", 0.9293, 0.4808, 0.1137], ["O", 0.4784, 0.6696, 0.6143], ["O", 0.9163, 0.649, 0.2754], ["Si", 0.1582, 0.4037, 0.3464], ["O", 0.5813, 0.0789, 0.4494], ["O", 0.4786, 0.8756, 0.5064], ["Si", 0.0232, 0.2303, 0.6437], ["O", 0.9255, 0.7179, 0.9165], ["O", 0.8877, 0.2065, 0.6499], ["O", 0.8999, 0.1052, 0.8828], ["O", 0.0855, 0.1866, 0.7589], ["Ti", 0.0673, 0.738, 0.9673], ["O", 0.6436, 0.8662, 0.3689], ["O", 0.303, 0.7617, 0.2301], ["Si", 0.7191, 0.9125, 0.081], ["O", 0.6819, 0.2176, 0.295], ["O", 0.9385, 0.5392, 0.7769], ["Si", 0.9812, 0.0028, 0.2573], ["O", 0.2994, 0.1563, 0.8256], ["O", 0.0732, 0.0517, 0.3464], ["O", 0.0668, 0.6853, 0.1281], ["Ti", 0.6017, 0.2428, 0.4389], ["O", 0.8617, 0.0578, 0.2883], ["O", 0.1757, 0.47, 0.4645], ["Si", 0.3201, 0.9093, 0.7483], ["O", 0.2847, 0.3906, 0.2908], ["N", 0.1823, 0.9695, 0.7465]]}, "structure_after_r2scan": {"lattice_angstrom": [[11.921, 0.018, -0.006], [0.018, 11.61, 0.043], [-0.006, 0.043, 11.547]], "sites_fractional": [["O", 0.9581, 0.9265, 0.7961], ["Si", 0.2432, 0.7662, 0.3592], ["N", 0.5445, 0.1255, 0.8765], ["O", 0.6858, 0.2477, 0.5693], ["Si", 0.936, 0.4846, 0.6501], ["O", 0.126, 0.8782, 0.015], ["Ti", 0.778, 0.1566, 0.1981], ["O", 0.841, 0.7302, 0.7011], ["Si", 0.0653, 0.8794, 0.7245], ["O", 0.5675, 0.5568, 0.0019], ["O", 0.082, 0.1599, 0.5471], ["Si", 0.9616, 0.348, 0.0676], ["O", 0.3235, 0.7021, 0.4514], ["Ti", 0.2983, 0.0126, 0.3035], ["O", 0.2415, 0.0189, 0.1551], ["O", 0.7498, 0.8096, 0.1767], ["Si", 0.3994, 0.7621, 0.5514], ["Si", 0.7762, 0.2877, 0.6624], ["N", 0.733, 0.2677, 0.8031], ["Ti", 0.1247, 0.5244, 0.073], ["O", 0.1202, 0.7085, 0.3471], ["O", 0.0981, 0.2799, 0.3591], ["O", 0.6145, 0.9032, 0.9971], ["O", 0.7007, 0.032, 0.1461], ["O", 0.4302, 0.5801, 0.2445], ["Ti", 0.7418, 0.7596, 0.3316], ["O", 0.308, 0.8041, 0.6491], ["O", 0.8303, 0.4468, 0.3143], ["Si", 0.9119, 0.7335, 0.5777], ["O", 0.9839, 0.8629, 0.2563], ["O", 0.0162, 0.827, 0.6024], ["Si", 0.6933, 0.4748, 0.3039], ["O", 0.4546, 0.2838, 0.474], ["O", 0.4501, 0.2185, 0.6857], ["O", 0.9186, 0.3284, 0.9358], ["O", 0.0623, 0.479, 0.2703], ["O", 0.6246, 0.4012, 0.3949], ["Si", 0.5364, 0.951, 0.4114], ["Ti", 0.218, 0.6367, 0.7909], ["N", 0.3739, 0.6022, 0.8178], ["O", 0.4492, 0.39, 0.1332], ["Si", 0.4124, 0.7151, 0.9038], ["Si", 0.8616, 0.6538, 0.8184], ["O", 0.2624, 0.1332, 0.3982], ["Si", 0.9284, 0.5105, 0.2467], ["Si", 0.1292, 0.1562, 0.4172], ["Ti", 0.5841, 0.964, 0.8572], ["O", 0.9551, 0.5977, 0.5657], ["O", 0.6849, 0.6153, 0.3227], ["O", 0.3193, 0.8122, 0.8671], ["O", 0.4349, 0.4422, 0.6421], ["Si", 0.6146, 0.6132, 0.8828], ["O", 0.5722, 0.3441, 0.9649], ["O", 0.8173, 0.4191, 0.632], ["Si", 0.6319, 0.2356, 0.9068], ["Si", 0.1732, 0.4286, 0.5949], ["O", 0.7293, 0.9715, 0.8032], ["O", 0.5846, 0.5395, 0.7691], ["O", 0.1998, 0.5394, 0.6741], ["O", 0.8398, 0.7683, 0.4646], ["Si", 0.0247, 0.7321, 0.25], ["Si", 0.4635, 0.5589, 0.7069], ["O", 0.1431, 0.0918, 0.9551], ["Si", 0.4297, 0.1227, 0.785], ["Si", 0.3526, 0.6623, 0.1576], ["N", 0.2688, 0.5462, 0.1252], ["N", 0.0416, 0.3828, 0.6322], ["O", 0.1104, 0.7629, 0.7925], ["O", 0.7339, 0.2046, 0.004], ["O", 0.6617, 0.442, 0.1683], ["O", 0.746, 0.6294, 0.8855], ["O", 0.2351, 0.8998, 0.3911], ["O", 0.5444, 0.7376, 0.8685], ["Si", 0.3592, 0.4628, 0.2056], ["Si", 0.1776, 0.1023, 0.821], ["N", 0.4349, 0.9767, 0.7619], ["O", 0.406, 0.716, 0.0428], ["O", 0.2631, 0.3228, 0.6021], ["O", 0.0231, 0.0427, 0.1317], ["O", 0.8337, 0.9202, 0.9952], ["Si", 0.8324, 0.2282, 0.9038], ["O", 0.9024, 0.2588, 0.1526], ["Si", 0.8523, 0.9776, 0.868], ["Si", 0.4014, 0.3151, 0.597], ["O", 0.4444, 0.9745, 0.307], ["Si", 0.1373, 0.008, 0.0651], ["N", 0.1477, 0.5994, 0.9306], ["Si", 0.5652, 0.4335, 0.071], ["O", 0.0972, 0.3683, 0.0605], ["O", 0.9277, 0.4839, 0.1069], ["O", 0.4748, 0.6626, 0.6113], ["O", 0.9168, 0.6483, 0.2736], ["Si", 0.155, 0.4038, 0.3451], ["O", 0.5779, 0.0751, 0.4517], ["O", 0.4692, 0.8726, 0.5095], ["Si", 0.0255, 0.2357, 0.6489], ["O", 0.9284, 0.7209, 0.9194], ["O", 0.8924, 0.2109, 0.656], ["O", 0.8947, 0.1084, 0.8849], ["O", 0.0901, 0.1916, 0.7638], ["Ti", 0.0698, 0.7439, 0.9618], ["O", 0.6348, 0.8604, 0.3719], ["O", 0.2977, 0.7651, 0.2298], ["Si", 0.7251, 0.9121, 0.0837], ["O", 0.6837, 0.2159, 0.2948], ["O", 0.93, 0.5391, 0.7809], ["Si", 0.9823, 0.0041, 0.2592], ["O", 0.3037, 0.1531, 0.8283], ["O", 0.0712, 0.0499, 0.3526], ["O", 0.0676, 0.6826, 0.1238], ["Ti", 0.6023, 0.2404, 0.438], ["O", 0.8639, 0.0587, 0.2899], ["O", 0.1727, 0.4743, 0.4623], ["Si", 0.3142, 0.9003, 0.7524], ["O", 0.2792, 0.3879, 0.289], ["N", 0.1828, 0.9705, 0.7462]]}, "run_times": ["r²SCAN and HSE06 on the channel's crystal in our DFT code (8 atoms): 64 s on 16 vCPUs (AMD EPYC).", "melt, quench and vibrations of the glass with PET-MAD, 6 runs (116 atoms): 2,561 to 2,648 s each on 4 vCPUs (AMD EPYC).", "r²SCAN relaxation of the glass in our DFT code, 6 runs (116 atoms): 139 to 370 s each on 16 vCPUs (Intel Xeon).", "levels of the glass in our DFT code, once with HSE06 and twice with dielectric-dependent PBE0, 6 runs (116 atoms): 276 to 743 s each on 16 vCPUs (Intel Xeon).", "melt and quench of the insulator on the channel with PET-MAD, 10 runs (274 atoms): 931 to 1,778 s each on 16 vCPUs (AMD EPYC, Intel Xeon).", "r²SCAN relaxation of the stack in our DFT code, 10 runs (274 atoms): 431 to 976 s each on 16 vCPUs (AMD EPYC, Intel Xeon)."]}